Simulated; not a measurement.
{"defect": "a vacancy of O", "place": "9.9 Å from the electrode's outer plane at interface 2, in the monoclinic ZrO₂", "stack": "monoclinic ZrO₂(010) between TiN(001) electrodes", "series": ["A vacancy of O (3-fold in the interior), in a stack of monoclinic ZrO₂(010) between TiN(001) electrodes, by its depth", "A vacancy of O in the middle of the oxide, for monoclinic ZrO₂ between electrodes, by the electrode"], "model": "The clean cell has 288 atoms and an area of 108 Å², with sides of 10.7 and 10.8 Å. It repeats the electrode and the oxide with no vacuum, so it's a shorted capacitor with two interfaces, whose outer planes of metal are 21.6 Å apart. The electrode is 5 atomic planes of rock-salt TiN(001). It's strained by +3.3% and −2.3% in the plane, to fit the oxide, which has r²SCAN's lattice. The oxide has its exact formula, with no further oxygen for the electrode. From interface 1 to 2, its planes of 8 cations have 12, 12, 16, 16, 16, 16, 13 and 11 O atoms before, between and after them. The electrode has drawn O outwards, so that the oxide's outer layers are rebuilt and have O vacancies of their own. The learned potential PET-MAD annealed its faces from 2200 K, with springs that kept the electrode whole and the layers from mixing. r²SCAN took the lowest of 3 such stacks, tried 14 local disturbances on it (none of the last round lowered it by over 0.06 eV), and relaxed its atoms and period. It is one model, and a real interface has many structures. This stack's scavenging energies on an inner site of N are for the electrode's middle plane. ", "method": "Plane-wave PAW DFT, with waves that fade out about a cutoff of 510 eV and end at 561, a shifted 2×2×1 k-mesh and 0.2 eV of Gaussian smearing, extrapolated to none. The meta-GGA r²SCAN and the screened hybrid HSE06 each relaxed all the atoms, and the meta-GGA LAK is a single point on r²SCAN's structures. Each functional's last run had a search for lower electronic states, and a free spin unless a note says otherwise. A hybrid gives the oxide the widest gap of these, and is the least suited to the metal. The learned potential PET-MAD relaxed 9 starts at this site. r²SCAN relaxed 2 of the resulting forms and the unrelaxed site, and then the lowest with its ions moved as for a higher and a lower charge. HSE06 began from r²SCAN's lowest, from any near rival of another charge, from the unrelaxed site, and with those moves if a level lay near the Fermi level. Before r²SCAN's lowest form was chosen, another learned potential relaxed 64 distortions of the best so far, which gave no new form to try. The lattice is the clean stack's. Every formation energy includes r²SCAN's step to a 4×4×1 mesh, which is −0.00 eV. The oxide's band edges are its bulk's in the same functional, lined up by the potential at its inner atoms. The cell is neutral, so any charge on the defect comes from the electrodes, whose Fermi level sets it. Every value is for this cell's 9.2 × 10¹³ defects per cm², with no correction to a lone defect. Inside the oxide that density favours smaller charges, lowers a positive defect's levels and raises a negative one's. No value has vibrations or temperature.", "known_errors": "Against 10 measured barriers for electrons, in stacks with stoichiometric interfaces, HSE06 was 1.34 eV off on average (42% of their size), mostly too low. That failed our check, as it did no better between like cases than predicting no change. Against 8 measured barriers for electrons, in stacks with oxidised interfaces, HSE06 was 0.80 eV off on average (25% of their size), mostly too low. That failed our check, as it did no better between like cases than predicting no change. A defect's shift of the barrier had the measured sign in 9 of 9 cases in HSE06, as a median over sites, though 7 of those medians were under 0.1 eV. No formation energy or size of a shift was checked. Where this model's barriers differ from a real gate's, a defect inside the oxide can take another charge there, and its energy differs by about its charge times that. In r²SCAN, doubling the cell's area (at one k-point) lowered the formation energies of charged defects inside the oxide by 0.07 to 0.21 eV in HfO₂ (four cases, averaging 3.5% of their mean size) and by 0.4 to 0.5 eV in SiO₂ (three, 23%). It moved two in amorphous Al₂O₃ by −0.1 and +0.7 eV, the second of which had rebuilt the small cell's glass, and two at an interface by up to 0.06 eV. A harder search, from other random starts, agreed within 0.02 eV in 22 of 23 sampled cases, and lowered one O vacancy in a glass by 1.4 eV (23%). Both used only PET-MAD. Further starts from another learned potential lowered 5 of 50 cases by over 0.1 eV, by a median of 0.4 eV (19%) and up to 4.8, and the method says whether this case had those. No search annealed, so a lower form can still be missed, above all in a glass.", "conventions": "A formation energy exchanges atoms with O₂ molecules. Edges and peaks count from the Fermi level, and the near atoms' places from the defect, with z rising through the oxide from interface 1 to 2. The barrier runs from the Fermi level to the oxide's conduction edge, and HSE06's is for its own relaxed stack. The bands' shift fades towards a far electrode because the two are shorted. A peak is one in the density of Kohn–Sham states on the oxide's atoms near the defect, between −5 and +2.8 eV, and isn't a charge transition level. An orbital of both spins that lay wholly on those atoms would count as two states. The defect's charge state counts from the clean site, and is inferred from the count of electrons, the spin and the electrode's gain of Bader electrons, where those agree. Other charge states are given if they were found within 0.7 eV in r²SCAN, or 0.35 in HSE06. The electrode's gain is a tenth to four fifths of the charge, since the oxide's polarisation offsets part of it, and its outer layer can take part. The energy of moving this site's O atom elsewhere is the vacancy's formation energy plus that of the O in its new place, in a separate cell with r²SCAN's structure, so the two don't interact. A negative scavenging energy means that the electrode's interior would take it. An O that is added at the interface often takes another's site and pushes that one along it or into the oxide, so its energy depends on this model's structure.", "the_site_in_the_clean_stack_in_r²SCAN": [{"atom": "O209", "bonds_angstrom": ["Zr 2.01", "Zr 2.07", "Zr 2.18"], "bader_charge": -1.31}], "formation_energy_eV": {"HSE06": 6.28, "LAK": 6.37, "r²SCAN": 6.49}, "inferred_charge_state": {"HSE06": "0", "LAK": "0", "r²SCAN": "0"}, "scavenging_energies_eV": {"on an inner site of the electrode's N in its middle plane, which is pushed towards the interface or into it": {"HSE06": 7.88, "LAK": 8.01, "r²SCAN": 7.98}, "in a vacancy of N that the electrode already has": {"HSE06": 2.3, "LAK": 1.9, "r²SCAN": 1.92}}, "moving_its_O_to_the_nearer_interface_eV": {"HSE06": 0.96, "LAK": 0.61, "r²SCAN": 0.86}, "agreement_of_the_functionals": {"formation_energy": "the same sign in all, with a spread of 0.21 eV, or 3% of its mean size"}, "relaxed_structure": {"HSE06": {"bonds_angstrom": {"Zr225": {"O233": 2.05, "O221": 2.11, "O237": 2.12, "O215": 2.15, "O219": 2.21, "O241": 2.46}, "Zr201": {"O185": 2.03, "O197": 2.12, "O192": 2.13, "O213": 2.17, "O218": 2.25, "O195": 2.29}, "Zr205": {"O222": 2.02, "O197": 2.04, "O219": 2.11, "O194": 2.15, "O216": 2.28, "O189": 2.35}}, "distances_across_the_vacancy_angstrom": {"Zr201–Zr205": {"now": 3.39, "clean": 3.4}, "Zr225–Zr205": {"now": 3.38, "clean": 3.45}, "Zr225–Zr201": {"now": 3.76, "clean": 3.87}}, "largest_move_of_a_host_atom_angstrom": {"within 5 Å": 0.14, "beyond": 0.06}, "near_atoms_angstrom": {"Zr225": [-0.85, 1.02, 1.37], "Zr201": [-0.04, -1.73, -1.06], "Zr205": [1.81, 1.09, -0.72], "O219": [0.55, 2.39, 0.36], "O197": [1.62, -0.62, -1.8], "O221": [-2.56, -0.03, 0.72], "O185": [-1.04, -0.62, -2.43], "O222": [2.7, 0.02, 0.74], "O233": [-0.94, -0.63, 2.58], "O213": [-1.28, -2.64, 0.47], "O218": [1.39, -2.62, 0.44], "O189": [0.42, 2.06, -2.35], "O215": [-2.1, 2.48, 0.4], "O237": [0.36, 1.93, 2.85], "Zr203": [-0.83, 3.37, -1.14], "O193": [-2.27, 2.02, -2.1], "O245": [1.6, -0.61, 3.28], "O192": [1.15, -3.11, -2.17], "O195": [-1.52, -3.09, -2.16], "O216": [3.21, 2.52], "O194": [3.07, 2.02, -2.18], "O241": [-2.37, 1.98, 3.05]}}, "r²SCAN": {"bonds_angstrom": {"Zr225": {"O233": 2.05, "O221": 2.12, "O237": 2.13, "O215": 2.16, "O219": 2.21, "O241": 2.43}, "Zr201": {"O185": 2.03, "O197": 2.14, "O192": 2.15, "O213": 2.16, "O218": 2.24, "O195": 2.28}, "Zr205": {"O222": 2.02, "O197": 2.04, "O219": 2.12, "O194": 2.14, "O216": 2.28, "O189": 2.34}}, "distances_across_the_vacancy_angstrom": {"Zr201–Zr205": {"now": 3.4, "clean": 3.41}, "Zr225–Zr205": {"now": 3.39, "clean": 3.45}, "Zr225–Zr201": {"now": 3.76, "clean": 3.88}}, "largest_move_of_a_host_atom_angstrom": {"within 5 Å": 0.15, "beyond": 0.07}}}, "electrons": {"HSE06": {"oxide_edges_nearest_the_defect_in_the_clean_stack_eV": {"valence": -4.55, "conduction": 0.66}, "those_edges_as_the_layer_of_defects_shifts_them_eV": {"valence": -4.56}, "peaks_that_it_adds_in_that_gap": [{"eV": -1.24, "state": "filled", "states_on_the_near_atoms": 1.8, "mostly_on": ["Zr225", "Zr201", "Zr205"]}], "bader_electrons_gained_by_the_electrode": 0.0, "bader_charges": {"Zr225": 2.12, "Zr201": 2.4, "Zr205": 2.43}, "their_changes_from_the_clean_stack": {"Zr225": -0.59, "Zr201": -0.33, "Zr205": -0.3}, "spin_on_the_near_atoms_muB": 0.0, "shift_of_the_oxide's_bands_eV_by_distance_from_that_interface": {"4 Å": 0.0, "7 Å": 0.0, "11 Å": -0.01, "14 Å": 0.0, "17 Å": 0.0}}, "LAK": {"oxide_edges_nearest_the_defect_in_the_clean_stack_eV": {"valence": -3.9}, "those_edges_as_the_layer_of_defects_shifts_them_eV": {"valence": -3.9, "conduction": 0.39}, "peaks_that_it_adds_in_that_gap": [{"eV": -1.01, "state": "filled", "states_on_the_near_atoms": 1.8, "mostly_on": ["Zr225", "Zr201", "Zr205"]}], "bader_electrons_gained_by_the_electrode": 0.0, "bader_charges": {"Zr225": 2.09, "Zr201": 2.38, "Zr205": 2.44}, "their_changes_from_the_clean_stack": {"Zr225": -0.62, "Zr201": -0.34, "Zr205": -0.28}, "spin_on_the_near_atoms_muB": 0.0, "shift_of_the_oxide's_bands_eV_by_distance_from_that_interface": {"4 Å": 0.0, "7 Å": 0.01, "11 Å": 0.01, "14 Å": 0.01, "17 Å": 0.01}}, "r²SCAN": {"oxide_edges_nearest_the_defect_in_the_clean_stack_eV": {"valence": -3.79, "conduction": 0.36}, "those_edges_as_the_layer_of_defects_shifts_them_eV": {"valence": -3.78, "conduction": 0.37}, "peaks_that_it_adds_in_that_gap": [{"eV": -0.87, "state": "filled", "states_on_the_near_atoms": 1.8, "mostly_on": ["Zr225", "Zr201", "Zr205"]}], "bader_electrons_gained_by_the_electrode": 0.0, "bader_charges": {"Zr225": 2.1, "Zr201": 2.34, "Zr205": 2.39}, "their_changes_from_the_clean_stack": {"Zr225": -0.57, "Zr201": -0.34, "Zr205": -0.29}, "spin_on_the_near_atoms_muB": 0.0, "shift_of_the_oxide's_bands_eV_by_distance_from_that_interface": {"4 Å": 0.0, "7 Å": 0.01, "11 Å": 0.01, "14 Å": 0.01, "17 Å": 0.01}}}, "run_times": ["search of the defect's forms with the learned potential PET-MAD, 5 runs (287 to 289 atoms): 121 to 435 s each on 16 vCPUs (AMD EPYC).", "relaxation with r²SCAN, 7 runs (287 to 288 atoms): 156 to 1,838 s each on 16 vCPUs (AMD EPYC, Intel Xeon).", "single point with r²SCAN, 11 runs (287 to 289 atoms): 302 to 1,052 s each on 32 vCPUs (AMD EPYC, Intel Xeon).", "relaxation with r²SCAN, 18 runs (288 to 289 atoms): 339 to 1,661 s each on 32 vCPUs (AMD EPYC, Intel Xeon).", "relaxations with a learned potential, and not DFT, 5 runs (287 to 289 atoms): 6 to 16 s each on one shared H100.", "single point with r²SCAN, 2 runs (287 atoms): 1,802 to 2,370 s each on 16 vCPUs (AMD EPYC).", "single point with HSE06, 3 runs (288 to 289 atoms): 236 to 314 s each on one H200.", "relaxation with HSE06, 2 runs (287 to 288 atoms): 114 to 131 s each on one H100.", "relaxation with HSE06, 2 runs (287 atoms): 76 to 163 s each on one H200.", "single point with HSE06, 4 runs (287 to 289 atoms): 289 to 324 s each on one H100.", "single point with LAK, 4 runs (288 to 289 atoms): 827 to 1,252 s each on 32 vCPUs (AMD EPYC, Intel Xeon).", "single point with LAK, 2 runs (287 atoms): 2,047 to 2,238 s each on 16 vCPUs (AMD EPYC).", "survey of an interstitial's places with the learned potential PET-MAD, 2 runs (289 atoms): 95 to 163 s each on 16 vCPUs (AMD EPYC, Intel Xeon).", "single point with PBEsol, 4 runs (288 to 289 atoms): 513 to 1,260 s each on 32 vCPUs (AMD EPYC, Intel Xeon).", "single point with PBEsol (287 atoms): 1,407 s on 16 vCPUs (AMD EPYC)."]}